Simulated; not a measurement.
{"film": "amorphous In–Ga oxide (In:Ga = 1:5)", "defect": "one added H", "series": "Added H atoms in amorphous In–Ga oxide (In:Ga = 1:5), from site to site", "method": "Plane-wave PAW DFT in our DFT code, at the one k-point (¼, ¼, ¼) and at the film's own fixed lattice. r²SCAN found the structures, with the middle of a smooth cutoff at 330 eV in the searches and then at 540 eV. HSE06, DD-PBE0 and HISS are single points at those structures, at 510 eV. DD-PBE0 has 1/ε∞ = 0.298 of exact exchange, by the film's calculated ε∞, and HISS is a double range-separated hybrid. An even number of electrons was relaxed without spin, and then tested for a lower magnetic state in r²SCAN, but in the hybrids only at saddles with a narrow gap. \"HSE06, relaxed\" is no single point, but has each structure converged again in HSE06. At each charge DFT relaxed starting structures about the site, and for a full shell that stayed there a learned potential proposed more. The lowest form at the site was taken, which needn't be the lowest in the cell. Where hops were searched, it then settled, step by step, into any lower minimum that it reaches with its electrons kept, either over less than 0.2 eV or, if that minimum is no hop away, by a way no higher than its lowest hop. Values are for the settled form unless they say otherwise. H was searched throughout one sphere, of radius 3.5 Å about an O, so its forms lie at different places. At +1 it's a hydroxyl. At −1 it was searched as H⁻ on metal, and separately as a hydroxyl beside two electrons that metals trap within 4.2 Å of the H, and a level takes the lower of those in each method unless it says otherwise. That second search mostly began by drawing two metals together as the O between them made way. It had no learned potential, hops or settling, so how fast its form arises is unknown, and charge 0 wasn't started from it. A hop moves an O or H by over 1.5 Å to another site, or changes what an H is bonded to. It keeps any trapped electrons at every minimum and saddle on its way, and in r²SCAN has a barrier back of at least 0.15 eV. Its barrier is r²SCAN's highest saddle over the start, with no zero-point energy or correction for images. Where it has several, those within 0.1 eV of that one were tested too, and some lower ones, as where its prefactor is large. Its rate adds the waiting time over any of them that lengthens the wait by a quarter or more in some method. An untested one may still be the slowest. A rate is along that one way, and counts no time in any minimum but the start. A hop's end may fall further. A single hop may be undone, so these aren't the activation energies of diffusion. Climbing-image nudged elastic bands (NEBs) ran towards the likeliest neighbouring minima. A saddle was sought at each hump, and any that converged was relaxed down both sides, until saddles, or NEBs with no hump, joined the two ends, or a few rounds had run. The lowest hops found are given, with each sort of end in turn. Rates are from harmonic transition-state theory with quantum modes and no thermal expansion, times Skodje and Truhlar's tunnelling factor for a parabolic barrier. A prefactor is one saddle's rate divided by exp(−barrier/kT), so it includes the zero-point energy, which the barrier leaves out. Every method's rate has r²SCAN's prefactor, in which any other mode within 15 cm⁻¹ of zero counts as 15. The modes are the whole cell's, at the lower cutoff. Structures and charges are r²SCAN's. In, Ga and Zn count as bonded to O within 2.65, 2.35 and 2.5 Å, and to H within 2.45, 2.2 and 2.25. A bond to O is broken or made if it passes that by 0.15 Å on both sides. Coordinates are in Å from the O, the vacant site, the H or the middle of two H.", "film's_making": "The film is modelled by 8 cubic, periodic and stoichiometric cells of 180 atoms, with no surface and no hydrogen of their own. A learned potential cooled each from a melt, at 10 K/ps from 1,900 to 700 K, at no pressure. r²SCAN relaxed the cells to zero pressure, though a cube keeps a shear stress of about 1 GPa, and aged them: it put a vacancy (neutral, and +2) or a proton at each O, or a hydride beside each metal atom, relaxed, undid that and relaxed again, and kept any form that was over 0.04 eV lower with no O–O or metal–metal bond. A wider search can still find lower ones. A sputtered or ALD film isn't made so, and its structure may differ.", "known_errors": "At 34 sites r²SCAN's search was repeated with twice the effort and another seed. Of their 50 lowest barriers, 37 stayed within 0.05 eV. The rest moved by a median of 24%, and three several-fold, mostly as the defect began in another form. At the full cutoff and with opposite finite differences, 12 hops' r²SCAN prefactors moved by 0.08 of a decade (root mean square; 20%), but the harmonic approximation itself wasn't tested. Converged again in cells eight times as large, in r²SCAN at the lower cutoff, 61 barriers moved by 0.10 eV (root mean square; 12% of their mean), and most where the defect rearranges the film widely. Nine more had saddles whose filled level lay over r²SCAN's conduction edge or within 0.3 eV of it, and at least four of those ionised. Even with their electrons kept at the defect, the nine fell by 25% on average (17% in HSE06 at those structures), and two by over 75%. At the same structures, 31 r²SCAN barriers differed in VASP by 0.05 eV (root mean square; 6%). Against the RPA at the same structures, 36 barriers of defects with H were on average 12% lower in r²SCAN, and 7 to 8% in HSE06 and DD-PBE0, while HISS's scattered by 12%. For 24 of bare vacancies, the root mean square difference was 5% in HSE06 and DD-PBE0, 10% in r²SCAN and 14% in HISS. ", "lab_check": "We found no measurement of single hops in a film, or of H⁻'s, so only H⁺'s long-range diffusion was tested. For H⁺ in crystalline In₂O₃, HSE06's diffusivity at 450 °C was 6 times the measured one, within our bar of 30 times, but its activation energy was 44% (0.21 eV) too high, which misses our bar of 25%. In amorphous InGaZnO₄, HSE06's diffusivity (a geometric mean of eight cells) was off from four measured ones by a factor of 12 (from the logarithms' root mean square), within the bar of 30, being about 12 times too low at 100 °C and 19 times too high at 400. Its activation energy was 54% (0.44 eV) over the slope through those four, which misses the bar of 25%, and the other methods' were 46 to 68% over. The search was widened after the first comparison, in which HSE06 had a factor of 14 and 61%. The four are from one study, by way of a later paper's figure, of films rich in H whose ratio we took to be 1:1:1, and don't lie on one line: deuterium's slope up to 200 °C is 0.89 eV, and H's from 300 °C is 1.29. In crystalline ZnO, where we set no bar as measured slopes disagree, HSE06's diffusivity at 300 °C was about 85 times two measured ones, which traps may lower. Models of films' anneals and transistors' drift that were built on like calculations have missed their tests against measurements.", "cell": {"atoms": "In12 Ga60 O108", "side_Å": 13.06, "film's_density_g/cm³": 5.5}, "site": "cell 4, site 106, an O that was chosen at random, apart from its cell's others", "charges": [{"charge": "+1", "start": {"hydrogen_is": "a hydroxyl", "hydrogen": [{"nearest_O_Å": 0.974, "next_O_Å": 2.07, "between_those_O_Å": 3.03, "nearest_O's_metals": "Ga at 1.89 Å (4 O), Ga at 2.03 Å (6 O)", "Bader_charge_e": 0.59}]}, "search": "17 relaxations at neighbouring places, 28 NEBs and 32 saddles", "hops": [{"hop": "the proton moves to another O", "saddles_on_the_way": 2, "at_the_highest": "a rearrangement on the way", "H_moves_Å": [1.71], "film's_change": {"furthest_move": "Ga by 1.05 Å", "move_over_0.5_Å": "1 Ga and 2 O", "bonds_broken": "2 Ga–O", "bonds_made": "2 Ga–O"}, "saddle": {"its_unstable_mode_moves_most": "Ga", "hydrogen": [{"nearest_O_Å": 0.974, "next_O_Å": 2.15, "between_those_O_Å": 3.0, "nearest_O's_metals": "Ga at 1.86 Å (4 O), Ga at 2.01 Å (6 O)", "Bader_charge_e": 0.61}], "atoms_within_3.5_Å_of_the_moving_H_xyz": "H 0.00 0.00 0.00; O 0.59 0.22 0.74; O -2.06 -0.27 -0.56; O 1.29 -0.12 -1.84; Ga 2.13 -0.72 0.29; Ga 0.28 2.10 1.39; O -0.29 2.49 -0.37; Ga -2.24 -0.57 1.31; Ga -1.98 1.64 -0.77; O -1.93 1.37 1.35; O 1.80 -2.42 -0.05; O -0.94 -1.08 2.71; In 0.63 1.79 -2.45; O -1.41 1.44 -2.59; Ga 0.69 -0.38 3.26; O -2.26 -2.42 0.98", "imaginary_wavenumber_cm⁻¹": 98}, "end": {"hydrogen_is": "a hydroxyl", "hydrogen": [{"nearest_O_Å": 0.995, "next_O_Å": 1.74, "between_those_O_Å": 2.68, "nearest_O's_metals": "Ga at 1.86 Å (4 O), In at 2.15 Å (6 O)", "Bader_charge_e": 0.64}]}, "end_over_the_start_eV": {"r²SCAN": 0.01, "HSE06": -0.03, "DD-PBE0": -0.04, "HISS": -0.07, "HSE06, relaxed": -0.04}, "barrier_eV": {"r²SCAN": 0.27, "HSE06": 0.31, "DD-PBE0": 0.33, "HISS": 0.38, "HSE06, relaxed": 0.32}, "barrier's_range_across_methods": {"eV": 0.1, "percent_of_their_mean": 32}, "repeats": [{"method": "Exact exchange with RPA correlation in our DFT code, on r²SCAN's orbitals, with a screening cutoff of 200 eV and at the same k-point and structures. The program warns of so coarse a mesh, but in one InGaZnO₄ cell a 2×2×2 one moved a level and two barriers by under 0.01 eV (about 1% of a barrier).", "barrier_eV": 0.29}], "zero-point_change_eV": -0.03, "rates": {"100 °C": {"prefactor_THz": 5.5, "log10_of_the_rate_per_second": {"r²SCAN": 9.1, "HSE06": 8.5, "DD-PBE0": 8.2, "HISS": 7.7, "HSE06, relaxed": 8.5}, "range_in_decades": 1.4, "H's_rate_over_D's": 1.0}, "250 °C": {"prefactor_THz": 4.9, "log10_of_the_rate_per_second": {"r²SCAN": 10.1, "HSE06": 9.7, "DD-PBE0": 9.5, "HISS": 9.1, "HSE06, relaxed": 9.6}, "range_in_decades": 1.0, "H's_rate_over_D's": 1.0}, "400 °C": {"prefactor_THz": 4.6, "log10_of_the_rate_per_second": {"r²SCAN": 10.6, "HSE06": 10.3, "DD-PBE0": 10.2, "HISS": 9.9, "HSE06, relaxed": 10.3}, "range_in_decades": 0.8, "H's_rate_over_D's": 1.0}}}, {"hop": "the proton moves to another O", "saddles_on_the_way": 3, "at_the_highest": "H turns on its O", "H_moves_Å": [3.47], "film's_change": {"furthest_move": "O by 0.93 Å", "move_over_0.5_Å": "1 O", "bonds_made": "1 Ga–O"}, "saddle": {"its_unstable_mode_moves_most": "H", "hydrogen": [{"nearest_O_Å": 0.967, "next_O_Å": 2.07, "between_those_O_Å": 2.89, "nearest_O's_metals": "Ga at 1.87 Å (4 O), Ga at 1.99 Å (6 O)", "Bader_charge_e": 0.57}], "atoms_within_3.5_Å_of_the_moving_H_xyz": "H 0.00 0.00 0.00; O -0.17 0.62 -0.72; O 1.39 -0.42 1.48; Ga -0.25 0.05 2.12; Ga 1.00 -0.26 -1.90; O -1.78 -0.63 1.30; Ga -0.61 2.43 -0.04; O -0.43 1.90 1.79; O 0.77 -2.00 -1.61; Ga -3.11 -0.13 -0.10; O 1.28 2.95 -0.11; O 2.61 0.71 -1.82; O -2.73 1.80 -0.03", "imaginary_wavenumber_cm⁻¹": 508}, "end": {"hydrogen_is": "a hydroxyl", "hydrogen": [{"nearest_O_Å": 1.011, "next_O_Å": 1.68, "between_those_O_Å": 2.65, "nearest_O's_metals": "Ga at 1.87 Å (4 O), Ga at 1.94 Å (5 O)", "Bader_charge_e": 0.64}]}, "end_over_the_start_eV": {"r²SCAN": -0.18, "HSE06": -0.21, "DD-PBE0": -0.22, "HISS": -0.25, "HSE06, relaxed": -0.21}, "barrier_eV": {"r²SCAN": 0.28, "HSE06": 0.27, "DD-PBE0": 0.25, "HISS": 0.21, "HSE06, relaxed": 0.27}, "barrier's_range_across_methods": {"eV": 0.07, "percent_of_their_mean": 26}, "zero-point_change_eV": 0.0, "rates": {"100 °C": {"prefactor_THz": 8.0, "log10_of_the_rate_per_second": {"r²SCAN": 9.1, "HSE06": 9.3, "DD-PBE0": 9.5, "HISS": 10.0, "HSE06, relaxed": 9.3}, "range_in_decades": 0.9, "H's_rate_over_D's": 1.5}, "250 °C": {"prefactor_THz": 8.0, "log10_of_the_rate_per_second": {"r²SCAN": 10.2, "HSE06": 10.3, "DD-PBE0": 10.5, "HISS": 10.8, "HSE06, relaxed": 10.3}, "range_in_decades": 0.6, "H's_rate_over_D's": 1.4}, "400 °C": {"prefactor_THz": 8.1, "log10_of_the_rate_per_second": {"r²SCAN": 10.8, "HSE06": 10.9, "DD-PBE0": 11.0, "HISS": 11.3, "HSE06, relaxed": 10.9}, "range_in_decades": 0.5, "H's_rate_over_D's": 1.4}}}, {"hop": "the proton moves to another O", "saddles_on_the_way": 1, "H_moves_Å": [1.47], "film's_change": {"furthest_move": "O by 0.84 Å", "move_over_0.5_Å": "2 O", "bonds_made": "4 Ga–O"}, "saddle": {"its_unstable_mode_moves_most": "H", "hydrogen": [{"nearest_O_Å": 1.164, "next_O_Å": 1.36, "between_those_O_Å": 2.49, "nearest_O's_metals": "Ga at 1.92 Å (4 O), Ga at 2.01 Å (5 O), Ga at 2.07 Å (6 O)", "Bader_charge_e": 0.62}], "atoms_within_3.5_Å_of_the_moving_H_xyz": "H 0.00 0.00 0.00; O -1.12 -0.01 -0.33; O 1.12 0.23 0.74; Ga -1.58 -0.25 1.62; Ga -1.28 2.05 -0.55; Ga 2.53 -0.45 -0.18; O -1.21 1.67 1.55; Ga 1.09 2.01 1.46; O 1.96 0.06 -1.91; O 0.50 2.73 -0.16; Ga -2.02 -1.07 -1.65; O -1.61 -2.08 1.18; O -0.73 1.70 -2.36; O -0.29 -0.80 2.98; In 1.31 2.08 -2.32; O -1.05 -0.79 -3.21", "imaginary_wavenumber_cm⁻¹": 888}, "end": {"hydrogen_is": "a hydroxyl", "hydrogen": [{"nearest_O_Å": 0.977, "next_O_Å": 2.4, "between_those_O_Å": 3.32, "nearest_O's_metals": "Ga at 1.92 Å (4 O), Ga at 2.08 Å (5 O), Ga at 2.22 Å (6 O)", "Bader_charge_e": 0.61}]}, "end_over_the_start_eV": {"r²SCAN": 0.38, "HSE06": 0.38, "DD-PBE0": 0.39, "HISS": 0.41, "HSE06, relaxed": 0.36}, "barrier_eV": {"r²SCAN": 0.69, "HSE06": 0.7, "DD-PBE0": 0.72, "HISS": 0.76, "HSE06, relaxed": 0.69}, "barrier's_range_across_methods": {"eV": 0.08, "percent_of_their_mean": 11}, "zero-point_change_eV": -0.13, "rates": {"100 °C": {"prefactor_THz": 1000.0, "log10_of_the_rate_per_second": {"r²SCAN": 5.7, "HSE06": 5.6, "DD-PBE0": 5.2, "HISS": 4.7, "HSE06, relaxed": 5.7}, "range_in_decades": 1.0, "H's_rate_over_D's": 4.8}, "250 °C": {"prefactor_THz": 280.0, "log10_of_the_rate_per_second": {"r²SCAN": 7.8, "HSE06": 7.7, "DD-PBE0": 7.5, "HISS": 7.1, "HSE06, relaxed": 7.8}, "range_in_decades": 0.7, "H's_rate_over_D's": 3.0}, "400 °C": {"prefactor_THz": 140.0, "log10_of_the_rate_per_second": {"r²SCAN": 9.0, "HSE06": 8.9, "DD-PBE0": 8.7, "HISS": 8.5, "HSE06, relaxed": 9.0}, "range_in_decades": 0.6, "H's_rate_over_D's": 2.4}}}]}, {"charge": "−1", "start": {"hydrogen_is": "H on metal", "hydrogen": [{"nearest_O_Å": 2.305, "its_metals": "Ga at 1.71 Å (4 O), Ga at 1.76 Å (4 O)", "Bader_charge_e": -0.48}]}, "search": "22 relaxations at neighbouring places, 17 NEBs and 19 saddles", "ionising": "It can give electrons to the conduction band, as it becomes a hydroxyl. In r²SCAN the lowest such way found has its top 1.50 eV over the start. That is only an upper bound, and has no rate, since the band lies well over its true edge at this k-point.", "hops": [{"hop": "H moves among the metals", "saddles_on_the_way": 2, "H_moves_Å": [4.19], "film's_change": {"furthest_move": "O by 1.37 Å", "move_over_0.5_Å": "6 O and 3 Ga", "bonds_broken": "1 In–O and 4 Ga–O", "bonds_made": "1 In–O and 4 Ga–O"}, "saddle": {"its_unstable_mode_moves_most": "H", "hydrogen": [{"nearest_O_Å": 2.348, "its_metals": "Ga at 1.65 Å (4 O)", "Bader_charge_e": -0.44}], "atoms_within_3.5_Å_of_the_moving_H_xyz": "H 0.00 0.00 0.00; Ga 0.68 -0.70 -1.33; Ga -1.20 -1.87 0.06; O -1.33 -1.02 -1.64; O 0.74 -2.33 -0.24; O 0.25 2.22 1.21; O 2.37 0.09 -1.15; O 0.84 2.18 -1.81; O -2.04 -1.59 1.64; Ga -2.42 0.51 -1.85; O -2.78 1.36 -0.30; Ga 0.92 3.16 -0.20; Ga 1.71 -2.51 1.31; O 2.71 -1.02 1.69; Ga 0.30 1.59 2.95; O 0.70 -1.35 -3.09", "imaginary_wavenumber_cm⁻¹": 121}, "end": {"hydrogen_is": "H on metal", "hydrogen": [{"nearest_O_Å": 2.399, "its_metals": "Ga at 1.64 Å (3 O), Ga at 1.79 Å (4 O)", "Bader_charge_e": -0.47}]}, "end_over_the_start_eV": {"r²SCAN": -0.86, "HSE06": -0.86, "DD-PBE0": -0.84, "HISS": -0.84}, "barrier_eV": {"r²SCAN": 0.72, "HSE06": 0.72, "DD-PBE0": 0.75, "HISS": 0.79, "HSE06, relaxed": 0.72}, "barrier's_range_across_methods": {"eV": 0.07, "percent_of_their_mean": 10}, "repeats": [{"method": "Exact exchange with RPA correlation in our DFT code, on r²SCAN's orbitals, with a screening cutoff of 200 eV and at the same k-point and structures. The program warns of so coarse a mesh, but in one InGaZnO₄ cell a 2×2×2 one moved a level and two barriers by under 0.01 eV (about 1% of a barrier).", "barrier_eV": 0.7}], "zero-point_change_eV": -0.05, "rates": {"100 °C": {"prefactor_THz": 27.0, "log10_of_the_rate_per_second": {"r²SCAN": 3.7, "HSE06": 3.7, "DD-PBE0": 3.3, "HISS": 2.8, "HSE06, relaxed": 3.7}, "range_in_decades": 1.0, "H's_rate_over_D's": 1.3}, "250 °C": {"prefactor_THz": 21.0, "log10_of_the_rate_per_second": {"r²SCAN": 6.4, "HSE06": 6.4, "DD-PBE0": 6.1, "HISS": 5.7, "HSE06, relaxed": 6.4}, "range_in_decades": 0.7, "H's_rate_over_D's": 1.2}, "400 °C": {"prefactor_THz": 19.0, "log10_of_the_rate_per_second": {"r²SCAN": 7.9, "HSE06": 7.9, "DD-PBE0": 7.7, "HISS": 7.4, "HSE06, relaxed": 7.9}, "range_in_decades": 0.5, "H's_rate_over_D's": 1.1}}, "notes": ["At the end, relaxing in HSE06 led to another structure, with a move of 0.7 Å, so that has no value."]}, {"hop": "H moves among the metals", "saddles_on_the_way": 1, "H_moves_Å": [1.93], "film's_change": {"furthest_move": "O by 0.81 Å", "move_over_0.5_Å": "2 O", "bonds_made": "1 In–O"}, "saddle": {"its_unstable_mode_moves_most": "H", "hydrogen": [{"nearest_O_Å": 2.291, "its_metals": "Ga at 1.88 Å (4 O), In at 2.25 Å (5 O)", "Bader_charge_e": -0.49}], "atoms_within_3.5_Å_of_the_moving_H_xyz": "H 0.00 0.00 0.00; Ga 0.87 -0.82 1.46; In -1.04 -1.87 -0.71; O 0.95 -2.08 0.10; O -0.86 -0.48 2.14; O -1.59 1.83 -0.14; Ga -2.04 0.63 1.24; O 1.02 2.29 1.17; O -1.54 -0.58 -2.32; Ga 2.50 1.32 0.47; O 2.74 0.11 -0.92; Ga -1.99 1.13 -1.79; Ga -0.20 3.06 0.01; O -3.03 -0.48 0.15; O 2.42 0.11 1.92; Ga 2.58 -1.89 -0.93", "imaginary_wavenumber_cm⁻¹": 435}, "end": {"hydrogen_is": "H on metal", "hydrogen": [{"nearest_O_Å": 2.326, "its_metals": "In at 1.80 Å (4 O), Ga at 1.98 Å (4 O)", "Bader_charge_e": -0.42}]}, "end_over_the_start_eV": {"r²SCAN": 0.14, "HSE06": 0.15, "DD-PBE0": 0.19, "HISS": 0.27, "HSE06, relaxed": 0.16}, "barrier_eV": {"r²SCAN": 0.8, "HSE06": 0.81, "DD-PBE0": 0.85, "HISS": 0.97, "HSE06, relaxed": 0.82}, "barrier's_range_across_methods": {"eV": 0.16, "percent_of_their_mean": 19}, "zero-point_change_eV": -0.11, "rates": {"100 °C": {"prefactor_THz": 210.0, "log10_of_the_rate_per_second": {"r²SCAN": 3.5, "HSE06": 3.4, "DD-PBE0": 2.8, "HISS": 1.3, "HSE06, relaxed": 3.3}, "range_in_decades": 2.2, "H's_rate_over_D's": 2.2}, "250 °C": {"prefactor_THz": 110.0, "log10_of_the_rate_per_second": {"r²SCAN": 6.3, "HSE06": 6.3, "DD-PBE0": 5.8, "HISS": 4.7, "HSE06, relaxed": 6.2}, "range_in_decades": 1.6, "H's_rate_over_D's": 1.7}, "400 °C": {"prefactor_THz": 78.0, "log10_of_the_rate_per_second": {"r²SCAN": 7.9, "HSE06": 7.8, "DD-PBE0": 7.5, "HISS": 6.7, "HSE06, relaxed": 7.8}, "range_in_decades": 1.2, "H's_rate_over_D's": 1.5}}}]}], "note_on_the_runs": "A run of rough relaxations has up to four, with the time of all and the steps of the longest.", "run_times": ["rough r²SCAN relaxations of a search, in our DFT code, 11 runs (181 atoms): 130 to 1,039 s each on 4 vCPUs (AMD EPYC, Intel Xeon).", "rough r²SCAN bands, with their saddles and descents, in our DFT code, 36 runs (181 atoms): 106 to 3,854 s each on 8 vCPUs (AMD EPYC, Intel Xeon).", "rough r²SCAN bands, with their saddles and descents, in our DFT code, 9 runs (181 atoms): 210 to 5,112 s each on 4 vCPUs (AMD EPYC, Intel Xeon).", "r²SCAN saddle search and single point, in our DFT code, 6 runs (181 atoms): 281 to 495 s each on 8 vCPUs (AMD EPYC, Intel Xeon).", "single points in HSE06, DD-PBE0, HISS, with the search for lower states, in our DFT code, 10 runs (181 atoms): 42 to 60 s each on one H100.", "HSE06 saddle search and single point, in our DFT code, 5 runs (181 atoms): 30 to 36 s each on one H100.", "r²SCAN relaxation and single point, in our DFT code, 5 runs (181 atoms): 215 to 561 s each on 8 vCPUs (AMD EPYC, Intel Xeon).", "HSE06 relaxation and single point, in our DFT code, 5 runs (181 atoms): 27 to 37 s each on one H100.", "the whole cell's rough r²SCAN force constants, by finite differences, in our DFT code, 9 runs (181 atoms): 212 to 264 s each on one H100.", "single point with r²SCAN, then the RPA, in our DFT code, 4 runs (181 atoms): 96 to 98 s each on one H100.", "single points in r²SCAN, HSE06, DD-PBE0, HISS, with the search for lower states, in our DFT code, 4 runs (181 atoms): 43 to 50 s each on one H100."]}